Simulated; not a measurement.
{"formula": "Ca3AsN", "space_group": "Pm-3m", "property": "surface energy and band edges", "of": {"face": "(1 0 0)", "terminations": ["CaAs, with Ca2N at 2.37 Å beneath it as cut", "Ca2N, with CaAs at 2.37 Å beneath it as cut"]}, "method": {"name": "r²SCAN on a slab", "program": "dft"}, "notes": ["The cut breaks 17.8 Ca–As (3.35 Å) and 4.5 Ca–N (2.37 Å) bonds per nm², for the two new faces together.", "The slab's two sides differ, so its energy and stress are their means, and any pair of numbers is in the order of the terminations.", "The slab is bare and stoichiometric. A learned potential (PET-OMat) chose its cut.", "The remaining notes are on the crystal's structure and ground state.", "A real form can lie above another if it is made at high pressure or temperature. DFT can also misrank two forms, as r²SCAN puts rutile above anatase, and hcp Co above bcc."], "caution": "Some of these results are doubtful; see the notes after them.", "structure": {"cell": {"a": 4.738}, "sites": [["Ca", "3c", 0, 0.5, 0.5], ["As", "1a", 0, 0, 0], ["N", "1b", 0.5, 0.5, 0.5]], "relaxed_in": "r²SCAN", "starting_structure": "a calculated one from the Materials Project", "slab": {"atoms": 25, "thickness_A": 23.7, "surface_cell": {"a": 4.74, "b": 4.74, "gamma": 90.0}}}, "values": {"mean_surface_energy_J_per_m2": null, "ionisation_energy_eV": null, "electron_affinity_eV": null}, "ground_state": {"method": "r²SCAN", "program": "dft", "energy_above_hull_meV_per_atom": 6, "magnetic_order": "none"}, "notes_on_the_results": {"notes": ["As cut, the slab has an electric field inside, from a polar cut or from charge that passes between its sides, and it wasn't relaxed. Another termination of this face needn't have one. Such a field tilts a slab's levels, and makes its energy depend on its thickness. So its figures are unreliable, and none is given as a value.", "The remaining notes are on the crystal's structure and ground state.", "The crystal lies 6 meV per atom above another structure of this formula, a measured one (COD 1005009) in space group Pnma.", "At its size, the gap in r²SCAN is typically 20 to 40% too narrow, by our tests, and can be under half the real one."], "on_the_method": {"known_error": "None applies, since it gives no value."}}, "run_times": {"this_property": ["The learned potential PET-OMat, first guess at the structure, which DFT may not use (5 atoms): 10 s on 4 vCPUs (AMD EPYC).", "The learned potential PET-OMat, screening and relaxations of candidate slabs, 3 runs (at most 128 atoms): from 40 s (1 face) to 2.0 min (7 faces) on 16 vCPUs, summing to 3.6 min.", "r²SCAN relaxation in a fixed cell, 9 runs (cell with vacuum): from 14 s (25 atoms, 12 k-points, 5 steps) to 4.8 min (90 atoms, 9 k-points, 7 steps) on 16 vCPUs (Intel Xeon), summing to 15 min.", "r²SCAN single point, 13 runs: from 3 s (5 atoms, 150 k-points) to 93 s (30 atoms, 18 k-points, cell with vacuum) on 4 vCPUs (Intel Xeon), summing to 9.1 min.", "r²SCAN single point, 10 runs (cell with vacuum): from 37 s (60 atoms, 4 k-points) to 3.6 min (45 atoms, 72 k-points) on 16 vCPUs (Intel Xeon), summing to 16 min.", "r²SCAN single point with band energies, 4 runs (cell with vacuum): from 95 s (50 atoms, 18 k-points, bands at 18 k-points) to 4.8 min (45 atoms, 72 k-points, bands at 18 k-points) on 16 vCPUs (Intel Xeon), summing to 12 min.", "r²SCAN single point with band energies, 2 runs (5 atoms, bands at 1 k-point): 5 s (54 k-points) and 7 s (128 k-points) on 4 vCPUs (Intel Xeon).", "HSE06 single point (5 atoms, 128 k-points): 7 s on 16 vCPUs (AMD EPYC).", "HSE06 single point, 4 runs (cell with vacuum): from 80 s (25 atoms, 12 k-points) to 3.2 min (30 atoms, 10 k-points) on 16 vCPUs (Intel Xeon), summing to 10 min.", "Together these used 16 vCPU-hours.", "These runs were for 5 cuts of its faces together."]}}